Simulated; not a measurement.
{"formula": "HfTa(PO4)3", "space_group": "R3c", "property": "effective masses", "method": {"name": "r²SCAN without spin–orbit coupling or phonons, as the bare bands' conductivity masses, averaged over each edge's carriers at 300 K", "program": "The DFT code and BoltzTraP2 26.3.1"}, "notes": ["A carrier's mass is the harmonic mean over directions.", "The distance to the next band is the least at one k-point, among the states within 0.1 eV of the edge.", "Spin–orbit coupling on its heavy atoms can change the masses markedly.", "Coordinates of k are in the reciprocal axes of the conventional cell.", "The remaining notes are on the crystal's structure and ground state.", "In a wide-gap oxide of Ti, V, Nb, Ta, Mo or W, the gap in r²SCAN is typically 0 to 15% below the measured edge of absorption, by our tests."], "caution": "Some of these results are doubtful; see the notes after them.", "values": {"electron_mass_mₑ": 3.2, "electron_masses_by_direction_mₑ": {"in the ab plane": 3.4, "along c": 2.9}, "electron_density_of_states_mass_mₑ": 6.9, "effective_density_of_conduction_states_at_300_K_per_cm3": 4.6e+20, "conduction_bottom_at": "zone-boundary point k = (0, 0.5, 1)", "distance_to_the_next_conduction_band_eV": 0.0, "hole_mass_mₑ": 6.5, "hole_masses_by_direction_mₑ": {"in the ab plane": 6.7, "along c": 6.0}, "hole_density_of_states_mass_mₑ": 15, "effective_density_of_valence_states_at_300_K_per_cm3": 1.4e+21, "valence_top_at": "near k = (0, 0.27, 0.52)", "distance_to_the_next_valence_band_eV": 0.0}, "structure": {"cell": {"a": 8.774, "c": 22.51}, "sites": [["Hf", "6a", 0, 0, -0.0016], ["Ta", "6a", 0, 0, 0.215], ["P", "18b", 0.0564, 0.3805, 0.2745], ["O", "18b", 0.0225, 0.1966, 0.5534], ["O", "18b", 0.0445, 0.1999, 0.2649], ["O", "18b", 0.1447, 0.4601, 0.618], ["O", "18b", 0.1742, 0.4663, 0.3296]], "relaxed_in": "r²SCAN", "starting_structure": "a calculated one from the Materials Project"}, "ground_state": {"method": "r²SCAN", "program": "dft", "energy_above_hull_meV_per_atom": 0, "magnetic_order": "none"}, "notes_on_the_results": {"notes": ["The valence band comes within 0.02 eV of its top at the zone-boundary point k = (0, 0.5, 1) too.", "With spin–orbit coupling the conduction bottom is at Γ, so the electrons' masses may differ from these.", "With spin–orbit coupling the valence top is at Γ, so the holes' masses may differ from these."], "on_the_method": {"known_error": "We have no test on bands as narrow as its electrons' and holes', whose masses depend strongly on the functional, and whose real carriers often hop as small polarons."}}, "run_times": {"this_property": ["r²SCAN single point with band energies, 5 runs (34 atoms, 25 k-points): from 22 s (bands at 19 k-points) to 3.6 min (bands at 320 k-points) on 16 vCPUs (AMD EPYC), summing to 10 min.", "r²SCAN single point with band energies (34 atoms, 25 k-points, bands at 1 k-point): 24 s on 4 vCPUs (AMD EPYC).", "BoltzTraP2, band interpolation and Boltzmann transport (34 atoms, 14 bands, 371 irreducible k-points): 5 s on 4 vCPUs (Intel Xeon).", "Together these used 2.8 vCPU-hours."]}}